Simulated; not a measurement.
{"film": "amorphous In₂O₃", "defect": "one added O", "series": "Added O atoms in amorphous In₂O₃, from site to site", "method": "Plane-wave PAW DFT in our DFT code, at the one k-point (¼, ¼, ¼) and at the film's own fixed lattice. r²SCAN found the structures, with the middle of a smooth cutoff at 330 eV in the searches and then at 540 eV. HSE06, DD-PBE0 and HISS are single points at those structures, at 510 eV. DD-PBE0 has 1/ε∞ = 0.243 of exact exchange, by the film's calculated ε∞, and HISS is a double range-separated hybrid. An even number of electrons was relaxed without spin, and then tested for a lower magnetic state in r²SCAN, but in the hybrids only at a peroxide's saddles with a narrow gap. \"HSE06, relaxed\" is no single point, but has each structure converged again in HSE06. At each charge DFT relaxed starting structures about the site. Where a first round of those gave a form of the wanted sort, with an even number of electrons, a learned potential proposed more. The lowest form of that sort was taken, which needn't be the lowest in the cell. Where hops were searched, it then settled, step by step, into any lower minimum that it reaches with its charge kept, either over less than 0.2 eV or, if that minimum is no hop away, by a way no higher than its lowest hop. The film wasn't annealed about it. At −2 the added O is an oxide ion like the rest, and is taken to be the one that is left over when all O are matched to the perfect film's sites by the least movement. At 0 two O are bonded, as a peroxide. The first starts lay within about 3.5 Å of the chosen O, and were followed wherever they relaxed to. The charge −1, which has one hole within 4.2 Å of the added O, was searched from their forms. A single hole counts as trapped if two atoms have at least 0.45 of its spin in r²SCAN, by Hirshfeld's moments. r²SCAN tends to spread a hole, and to distort the film too little about it. It may find none where a hybrid would, and the hybrids' single points may bind one too weakly. That, or a missed form, would make the correlation energy U too low. So a hole was also relaxed in HSE06 directly, with the metals pushed back from one O near the defect, and the spin set there. It began from r²SCAN's lowest minimum, or from the form with no hole, and r²SCAN's starts may include its result. In \"HSE06, relaxed\", levels and comparisons between sites take the lower of the two forms, unless that hole went over 4.2 Å away. Where it's over 0.1 eV the lower, those comparisons leave out the other methods' values that involve this charge, as a film's means always do. They leave out those values in every method where HSE06's hole didn't stay at the defect, and r²SCAN's lies over 0.2 eV above one that spread or went elsewhere. A formation energy has the Fermi level at the same method's conduction edge, counts O from ½O₂ at rest, and has Kumagai and Oba's correction for a charge's images. A level (q/q′) is the Fermi level at which those charges' lowest forms tie. Unless they say otherwise, levels are counted from the same method's conduction edge in the perfect cell, with its atoms at rest, so a positive one is in the band. The valence edge is that cell's highest filled level, and a level under it means that the holes would rather be in the band. Two charges' forms may lie at different places, and what is calculated from both then includes the energy of that move. The edges are from a 2×2×2 mesh through Γ. Electrons that spread over more than a quarter of the atoms are the band's, and give no value. Atoms' charges and spins, lengths and harmonic wavenumbers are r²SCAN's, the last with all but the defect's own atoms held. A free energy adds the ideal gases, those atoms' modes and an O₂'s spin states, less the chosen O's three modes for each O of the film that those atoms include or replace, and no other change in the film's vibrations or edges. To see whether the glass itself had relaxed, each of r²SCAN's forms was undone and relaxed, which can miss a gain. A form one hop away wasn't, and may include one. It's the end of a hop that was recorded, and others may end lower. In, Ga and Zn count as bonded to O, F or N within 2.65, 2.35 and 2.5 Å, and to Cl within 0.35 more. Two anions are bonded within 2.1 Å, or 2.3 with Cl. A metal's count of O leaves out an added O₂. Its bond to O is broken or made if it passes that length by 0.15 Å on both sides. Coordinates are in Å from the middle of the defect's anions, or from the O that has most of a lone hole, as are a form's distances to the chosen site and to other forms. The film's change leaves out any atom that is added or taken out, with its bonds.", "film's_making": "The film is modelled by 7 cubic, periodic and stoichiometric cells of 180 atoms, with no surface and no hydrogen of their own. A learned potential cooled each from a melt, at 30 K/ps from 1,900 to 700 K, at no pressure. Most compositions were cooled more slowly, but those like this one then tend to crystallise. 5 more of this film's cells were dropped for beginning to crystallise. r²SCAN relaxed the cells to zero pressure, though a cube keeps a shear stress of about 1 GPa, and aged them: it put a vacancy (neutral, and +2) or a proton at each O, or a hydride beside each metal atom, relaxed, undid that and relaxed again, and kept any form that was over 0.04 eV lower with no O–O or metal–metal bond. A wider search can still find lower ones. A sputtered or ALD film isn't made so, and its structure may differ.", "known_errors": "At 30 sites of ten such defects in three compositions, r²SCAN's search was repeated with up to twice the starts and other random shakes. Of their 55 forms, 51 kept their energy within 0.05 eV. The other four differed by 0.3 to 0.5 eV (20 to 35% of r²SCAN's mean gap), two each way, so a search can miss a lower form. In cells four times as large, relaxed again in r²SCAN at the lower cutoff and with no new search, 55 formation energies moved by 0.13 eV, and 39 levels by 0.12 (root mean squares; both about 9% of that gap). Those of charged added O, of two holes and of two trapped electrons moved by up to 0.5. At the same structures, 16 r²SCAN levels differed in VASP by 0.04 eV, and 47 formation energies by 0.08 (root mean squares; 3 and 6% of that gap). From each method's conduction edge, 27 two-electron levels of added O, and of N, F or Cl in an O's place, lay on average 0.60 eV higher in r²SCAN than in the RPA with G₀W₀'s edge, and 0.42 higher in HSE06 (20 and 14% of G₀W₀'s gap). DD-PBE0's and HISS's differed from the RPA's by 2 and 4% of it (root mean squares).", "lab_check": "No energy or level of this defect in an amorphous film was compared with a measurement, so those and their trends with composition are unchecked. We found no sound measured energy of a peroxide of In, Ga or Zn. In crystals, the enthalpies of making Li₂O₂, SrO₂ and BaO₂ from their metals' oxides and O₂ were compared with measured ones, at 298 K and with r²SCAN's harmonic modes. HSE06's were too high by 0.29 eV for each added O (a root mean square; 49% of their size), which misses our bar of 0.2 eV, DD-PBE0's by 49%, HISS's by 41% and r²SCAN's by 27%. HSE06's changes between metals were off by 17% of the measured changes, within our bar of 50%. HSE06's gap of amorphous InGaZnO₄ is 21% under measured ones, and DD-PBE0's and HISS's are 8 to 9% over.", "cell": {"atoms": "In72 O108", "side_Å": 13.43, "film's_density_g/cm³": 6.77}, "site": "cell 5, site 153, an O that was chosen at random, apart from its cell's others", "cell's_gap_eV": {"r²SCAN": 1.09, "HSE06": 1.99, "DD-PBE0": 2.61, "HISS": 2.88, "HSE06, relaxed": 2.06}, "calculated_static_permittivity_in_the_correction": 15.9, "charges": [{"charge": "0", "starting_structures": "48", "it_is": "a peroxide ion", "bonds": ["O–O at 1.474 Å"], "its_anions": [{"atom": "O", "its_metals_(and_how_many_O_each_has)": "In at 2.22 Å (5 O), In at 2.28 Å (6 O), In at 2.34 Å (7 O)", "Bader_charge_e": -0.73}, {"atom": "O", "its_metals_(and_how_many_O_each_has)": "In at 2.15 Å (6 O), In at 2.51 Å (7 O)", "Bader_charge_e": -0.68}], "from_the_chosen_site_Å": 2.7, "film's_change": {"furthest_move": "O by 0.80 Å", "move_over_0.5_Å": "1 O", "bonds_broken": "1 In–O", "bonds_made": "1 In–O"}, "atoms_within_3.5_Å_xyz": "O 0.51 -0.31 -0.43; O -0.51 0.31 0.43; In -0.75 2.34 -0.24; In -0.52 -1.98 -1.46; O 1.39 2.24 0.04; In 1.13 1.21 2.11; In 1.64 1.07 -1.86; In 2.08 -1.65 0.67; O 0.83 -0.95 2.70; O 0.62 -2.94 0.03; O -2.43 -1.62 -0.86; O -0.25 1.93 -2.48; O 3.05 -0.43 -1.20; O -0.21 -0.84 -3.19; O 2.95 0.11 1.50; In -3.26 -0.35 0.60; O -2.82 1.74 0.76; O -0.53 2.69 2.03", "its_own_atoms'_wavenumbers_cm⁻¹": [888, 486, 422, 347, 250, 220], "formation_energy_eV": {"r²SCAN": 0.24, "HSE06": 0.45, "DD-PBE0": 0.44, "HISS": 0.38, "HSE06, relaxed": 0.48}, "to_add_for_a_free_energy_eV": {"against": "0.2 bar of O₂"}}, {"charge": "−1", "starting_structures": "9", "its_anions": [{"atom": "O", "its_metals_(and_how_many_O_each_has)": "In at 2.04 Å (5 O), In at 2.17 Å (5 O), In at 2.22 Å (6 O)", "Bader_charge_e": -1.14, "spin": 0.3}], "atoms_with_at_least_0.1_of_the_hole's_spin": [{"atom": "O", "its_metals_(and_how_many_O_each_has)": "In at 2.16 Å (6 O), In at 2.16 Å (6 O), In at 2.23 Å (6 O)", "Bader_charge_e": -0.95, "spin": 0.59, "is_the_defect's_own_atom": false}, {"atom": "O", "its_metals_(and_how_many_O_each_has)": "In at 2.04 Å (5 O), In at 2.17 Å (5 O), In at 2.22 Å (6 O)", "Bader_charge_e": -1.14, "spin": 0.3, "from_the_first_Å": 2.31, "is_the_defect's_own_atom": true}], "from_the_chosen_site_Å": 5.27, "film's_change": {"furthest_move": "O by 1.11 Å", "move_over_0.5_Å": "2 O", "bonds_broken": "2 In–O", "bonds_made": "3 In–O"}, "atoms_within_3.5_Å_xyz": "O 0.00 0.00 0.00; In -0.55 1.54 -1.22; In 0.66 -2.05 -0.27; In 1.14 0.57 1.81; O -1.01 0.53 2.01; O 1.51 -1.48 1.74; O -0.89 -2.25 -1.60; O 1.38 1.93 -2.04; O 3.03 0.54 0.62; O 2.52 -1.52 -1.16; O -2.65 1.75 -0.61; O -1.66 -2.33 1.62; In -2.82 -1.86 -0.08; O -0.84 0.84 -3.28", "formation_energy_eV": {"r²SCAN": 0.16, "HSE06": 0.29, "DD-PBE0": 0.01, "HISS": -0.43, "HSE06, relaxed": 0.27}, "of_which_the_images'_correction_in_r²SCAN_eV": 0.06, "the_hole_as_it_relaxed_in_HSE06_directly,_with_that_method's_lengths_and_spins": {"its_anions": [{"atom": "O", "its_metals_(and_how_many_O_each_has)": "In at 2.03 Å (5 O), In at 2.13 Å (5 O), In at 2.21 Å (6 O)", "spin": 0.25}], "atoms_with_at_least_0.1_of_the_hole's_spin": [{"atom": "O", "its_metals_(and_how_many_O_each_has)": "In at 2.17 Å (6 O), In at 2.18 Å (6 O), In at 2.25 Å (6 O)", "spin": 0.67, "is_the_defect's_own_atom": false}, {"atom": "O", "its_metals_(and_how_many_O_each_has)": "In at 2.03 Å (5 O), In at 2.13 Å (5 O), In at 2.21 Å (6 O)", "spin": 0.25, "from_the_first_Å": 2.29, "is_the_defect's_own_atom": true}], "from_the_chosen_site_Å": 5.29, "from_the_other_charges'_forms_Å": {"0": 4.4, "−2": 0.4}, "film's_change": {"furthest_move": "O by 1.25 Å", "move_over_0.5_Å": "3 O and 2 In", "bonds_broken": "3 In–O", "bonds_made": "4 In–O"}, "formation_energy_eV": {"HSE06, relaxed": 0.27}}}, {"charge": "−2", "starting_structures": "39", "it_is": "an oxide ion", "its_anions": [{"atom": "O", "its_metals_(and_how_many_O_each_has)": "In at 2.06 Å (5 O), In at 2.20 Å (5 O), In at 2.27 Å (6 O), In at 2.45 Å (6 O)", "Bader_charge_e": -1.31}], "from_the_chosen_site_Å": 5.4, "film's_change": {"furthest_move": "O by 1.42 Å", "move_over_0.5_Å": "3 O", "bonds_broken": "2 In–O", "bonds_made": "2 In–O"}, "atoms_within_3.5_Å_xyz": "O 0.00 0.00 0.00; In -0.34 1.71 -1.10; In 1.05 -1.92 -0.25; In 1.17 0.75 1.79; In -2.04 -1.36 0.10; O -0.50 -2.12 -1.60; O -0.77 0.98 2.50; O 1.75 -1.26 1.81; O -1.27 -2.05 1.93; O -2.41 1.97 -0.44; O 1.61 2.13 -1.90; O 3.17 0.76 0.67; O 2.86 -1.32 -1.07; O -2.82 -0.79 -1.68; O -0.59 1.06 -3.19", "its_own_atoms'_wavenumbers_cm⁻¹": [557, 391, 273], "highest_filled_Kohn–Sham_level,_where_it's_over_the_valence_edge_and_lies_at_the_defect,_from_the_conduction_edge_eV": {"r²SCAN": -0.73, "HSE06": -1.64, "DD-PBE0": -2.26, "HSE06, relaxed": -1.69}, "formation_energy_eV": {"r²SCAN": -0.25, "HSE06": -0.37, "DD-PBE0": -0.92, "HISS": -1.51, "HSE06, relaxed": -0.43}, "of_which_the_images'_correction_in_r²SCAN_eV": 0.29, "to_add_for_a_free_energy_eV": {"against": "0.2 bar of O₂", "100 °C": 0.38}}], "between_the_charges'_forms_in_r²SCAN_Å": {"0 and −1": 4.4, "0 and −2": 4.3, "−1 and −2": 0.4}, "levels_from_the_conduction_edge_eV": {"(0/−2)": {"r²SCAN": -0.24, "HSE06": -0.41, "DD-PBE0": -0.68, "HISS": -0.94, "HSE06, relaxed": -0.46}, "(0/−1)": {"r²SCAN": -0.08, "HSE06": -0.16, "DD-PBE0": -0.43, "HISS": -0.81, "HSE06, relaxed": -0.21}, "(−1/−2)": {"r²SCAN": -0.41, "HSE06": -0.65, "DD-PBE0": -0.93, "HISS": -1.08, "HSE06, relaxed": -0.7}}, "those_levels_over_the_valence_edge_eV": {"(0/−2)": {"r²SCAN": 0.85, "HSE06": 1.58, "DD-PBE0": 1.93, "HISS": 1.94, "HSE06, relaxed": 1.61}, "(0/−1)": {"r²SCAN": 1.02, "HSE06": 1.82, "DD-PBE0": 2.18, "HISS": 2.08, "HSE06, relaxed": 1.85}, "(−1/−2)": {"r²SCAN": 0.68, "HSE06": 1.33, "DD-PBE0": 1.67, "HISS": 1.8, "HSE06, relaxed": 1.36}}, "correlation_energy_U,_the_second_electron's_level_less_the_first's_eV": {"r²SCAN": -0.34, "HSE06": -0.49, "DD-PBE0": -0.5, "HISS": -0.28, "HSE06, relaxed": -0.5}, "stablest_of_these_charges_at_the_conduction_edge,_before_any_hop": {"r²SCAN": "−2", "HSE06": "−2", "DD-PBE0": "−2", "HISS": "−2", "HSE06, relaxed": "−2"}, "those_methods_agree_on_it": true, "note_on_the_runs": "A run of rough relaxations has up to four, with the time of all and the steps of the longest.", "run_times": ["rough r²SCAN relaxations of a search, in our DFT code, 36 runs (180 to 181 atoms): 149 to 2,886 s each on 4 vCPUs (AMD EPYC, Intel Xeon).", "relaxations with a learned potential, and not DFT, 2 runs (181 atoms): 9 to 11 s each on one shared H100.", "r²SCAN relaxation and single point, in our DFT code, 3 runs (181 atoms): 240 to 434 s each on 8 vCPUs (AMD EPYC).", "single points in HSE06, DD-PBE0, HISS, with the search for lower states, in our DFT code, 3 runs (181 atoms): 40 to 130 s each on one H100.", "HSE06 relaxation and single point, in our DFT code, 4 runs (181 atoms): 25 to 55 s each on one H100.", "r²SCAN force constants by finite differences, in our DFT code, 3 runs (180 to 181 atoms): 324 to 647 s each on 8 vCPUs (AMD EPYC, Intel Xeon).", "the molecule O₂ in each method, in our DFT code (2 atoms): 53 s on one H200.", "rough r²SCAN relaxations of a search, in our DFT code (180 atoms): 38 s on 8 vCPUs (AMD EPYC).", "r²SCAN relaxation and single point, in our DFT code (180 atoms): 15 s on one H200.", "single points in HSE06, DD-PBE0, HISS, with the search for lower states, in our DFT code (180 atoms): 36 s on one H200.", "HSE06 relaxation and single point, in our DFT code (180 atoms): 24 s on one H200.", "single points in r²SCAN, HSE06, DD-PBE0, HISS, with the search for lower states, in our DFT code (180 atoms): 147 s on one H200.", "single points in HSE06, with the search for lower states, in our DFT code (180 atoms): 46 s on one H200."]}